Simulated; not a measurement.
{"material": "amorphous In₄₅Sn₃₄Si₂₁ oxide", "family": "amorphous oxide semiconductors", "design": {"base": "In", "second": "Sn", "second_percent": 34, "third": "Si", "third_percent": 21, "fourth": null, "fourth_percent": 0}, "nominal_atomic_percent": {"In": 16.22, "O": 63.96, "Si": 7.57, "Sn": 12.25}, "method": "One cell of this glass, which learned potentials quenched from the melt and DFT then relaxed. One cell's values scatter about the glass's. Springs kept the hot anions from pairing. So fast a quench leaves more disorder than a real glass has, and the composition may really crystallise or unmix. VASP then calculated the cells in r²SCAN+rVV10 at one k-point, without spin. A cell counts as relaxed if no force is over 0.15 eV/Å. A learned potential proposes how the ions follow a strain or a field, and directions in which it slides are pinned. That can leave one cell's modulus a fifth too high. The moduli are Voigt's averages, an upper bound. Neighbours are counted within 1.32 times the cation's usual distance to its three nearest anions, and their means are over the cations. The mean bond length averages each kind of bond's median. The formation energy is from the elements' crystals and molecules, whose runs had their own cutoff and k-meshes, with no correction. The electrons' responses are plain r²SCAN's. ε∞ is from our DFT code, by perturbation theory on a 3×3×3 mesh, with the cells as VASP had relaxed them. The ions' part of κ is VASP's, with Born charges from a finite field at one k-point. The spectrum is VASP's, of independent electrons on a 3×3×3 mesh, with the empty bands raised by HSE06's shift. Tauc's line is fitted where α is 30,000 to 200,000 per cm, and no gap is given where it ends well below the cells' lowest transitions. The index is at 633 nm, from our DFT code's ε∞, with that spectrum's dispersion.", "check_against_measurements": {"summary": "Against measurements on dense films and bulk glasses of oxides and oxynitrides, this method's mean error, and its root-mean-square error in a change, were: density 1% low and 5% (45 cases); Young's modulus 18% low and 21% (29 cases); index 1% high and 3% (34 cases); dielectric constant κ 3% low and 37% (76 cases); Tauc gap 13% low and 23% (31 cases, and 1 with no value). Over amorphous materials of all sorts, they were 1% high and 2% for 50 bond lengths, and 1% high and 13% for 53 coordination numbers. No formation energy or thermal conductivity was compared. Those cases had ε∞ from VASP's finite field at one k-point, so the index and κ with our DFT code's ε∞ haven't been compared with measurements.", "properties": {"density": {"bar": "met", "least_change_taken_as_resolved": "12%"}, "Young's modulus": {"bar": "missed, with an error in a change of 21% (23% among films), against a bar of 11% and 64% for predicting no change", "least_change_taken_as_resolved": "26%"}, "refractive index": {"bar": "missed, with an error in a change of 4.1% among films, against a bar of 3.5% and 19% for predicting no change", "least_change_taken_as_resolved": "7%"}, "dielectric constant κ": {"bar": "missed, with an error in a change of 37% (45% among films), against a bar of 15% and 90% for predicting no change", "least_change_taken_as_resolved": "57%"}, "mean bond length": {"bar": "missed, with an error in a change of 2.7% among films, against a bar of 2% and 22% for predicting no change", "least_change_taken_as_resolved": "4%"}, "mean coordination number": {"bar": "missed, with an error in a change of 13% (15% among films), against a bar of 10% and 69% for predicting no change", "least_change_taken_as_resolved": "17%"}}}, "atoms_in_the_cell": {"In": 16, "O": 62, "Si": 7, "Sn": 12}, "density_g_per_cm3": 6.091, "youngs_modulus_gpa": 123.013, "mean_coordination": 5.657, "mean_bond_length_angstrom": 2.054, "formation_energy_ev_per_atom": -2.039, "static_dielectric_constant": 13.019, "refractive_index": 2.026, "tauc_gap_ev": 2.707, "bulk_modulus_gpa": 118.504, "shear_modulus_gpa": 46.35, "electronic_dielectric_constant": 3.946, "hse06_gap_between_levels_at_gamma_ev": 2.573, "failures": [], "structure_from_the_learned_potential": {"cubic_cell_side_angstrom": 10.691, "positions_angstrom": {"In": [[9.478, 2.877, 8.132], [6.403, 8.939, 1.307], [2.845, 4.361, 3.521], [5.665, 0.017, 8.379], [9.975, 4.006, 3.223], [0.741, 4.819, 6.415], [5.787, 3.617, 8.745], [9.472, 7.468, 8.947], [2.629, 4.254, 9.232], [4.838, 5.835, 1.174], [1.238, 1.57, 4.052], [1.11, 2.177, 0.755], [3.391, 9.009, 6.69], [4.684, 2.597, 5.858], [6.187, 7.175, 8.835], [1.687, 9.518, 1.404]], "O": [[9.46, 9.354, 9.7], [6.503, 8.997, 7.354], [7.431, 7.479, 5.397], [4.01, 4.562, 5.283], [3.586, 10.663, 7.904], [4.925, 3.908, 2.296], [4.115, 7.908, 8.437], [8.054, 4.008, 9.085], [0.929, 5.651, 2.057], [1.186, 6.53, 5.074], [5.835, 0.901, 6.469], [5.384, 5.546, 7.311], [9.205, 1.352, 9.83], [4.027, 9.696, 4.78], [5.706, 7.296, 2.812], [2.485, 8.754, 10.406], [1.235, 8.955, 6.482], [3.189, 6.096, 10.275], [0.475, 0.213, 0.352], [4.602, 9.517, 2.281], [1.046, 3.781, 4.517], [10.126, 8.264, 4.748], [5.953, 1.874, 4.056], [7.876, 6.517, 7.809], [0.411, 0.306, 8.372], [4.833, 1.418, 1.482], [9.031, 1.327, 6.762], [5.956, 5.314, 10.039], [8.378, 2.76, 4.028], [3.8, 2.885, 7.746], [7.845, 0.147, 1.921], [9.116, 9.106, 6.94], [7.85, 7.078, 10.358], [3.937, 7.18, 5.66], [0.996, 4.136, 10.528], [7.346, 2.965, 1.062], [9.423, 5.958, 3.641], [2.353, 1.98, 9.831], [9.55, 4.678, 1.049], [6.847, 5.014, 4.514], [4.314, 3.527, 10.449], [5.025, 7.742, 0.091], [3.354, 2.056, 4.329], [7.711, 10.111, 4.974], [3.478, 6.142, 2.758], [2.689, 3.113, 1.803], [7.089, 5.322, 1.973], [0.099, 6.615, 10.291], [0.89, 3.24, 7.862], [9.359, 4.284, 6.45], [10.237, 0.271, 4.42], [0.001, 2.268, 2.455], [6.378, 1.742, 9.273], [2.266, 0.463, 2.546], [10.48, 8.823, 2.109], [2.077, 8.329, 3.126], [10.606, 6.765, 7.241], [2.654, 5.465, 7.375], [7.994, 8.328, 2.567], [1.427, 1.026, 6.127], [6.544, 10.105, 10.282], [6.706, 3.306, 6.644]], "Si": [[0.273, 5.385, 0.562], [7.659, 8.902, 6.175], [3.983, 5.718, 6.44], [10.222, 0.023, 9.749], [4.184, 2.859, 1.204], [3.542, 7.666, 9.969], [0.357, 7.661, 5.976]], "Sn": [[9.096, 9.866, 3.185], [7.539, 5.168, 6.418], [3.979, 7.953, 3.632], [7.844, 5.062, 0.093], [0.383, 7.209, 3.221], [7.48, 1.518, 5.488], [7.496, 6.667, 3.524], [4.199, 0.523, 3.253], [6.783, 3.45, 2.972], [10.464, 10.55, 6.434], [7.415, 1.158, 0.208], [2.204, 1.471, 7.965]]}}, "structure_relaxed_by_dft": {"cubic_cell_side_angstrom": 10.665, "positions_angstrom": {"In": [[9.452, 2.874, 8.126], [6.424, 8.865, 1.265], [2.836, 4.356, 3.508], [5.647, 0.02, 8.367], [9.95, 3.986, 3.236], [0.741, 4.806, 6.403], [5.781, 3.61, 8.73], [9.43, 7.489, 8.925], [2.619, 4.243, 9.205], [4.812, 5.811, 1.149], [1.252, 1.559, 4.044], [1.072, 2.181, 0.739], [3.388, 9.005, 6.654], [4.674, 2.585, 5.849], [6.153, 7.181, 8.806], [1.698, 9.504, 1.403]], "O": [[9.381, 9.363, 9.687], [6.48, 8.967, 7.341], [7.419, 7.431, 5.4], [4.019, 4.55, 5.257], [3.579, 10.638, 7.898], [4.898, 3.891, 2.307], [4.077, 7.884, 8.387], [8.045, 4.021, 9.072], [0.938, 5.635, 2.044], [1.186, 6.506, 5.055], [5.822, 0.885, 6.456], [5.385, 5.549, 7.284], [9.188, 1.376, 9.83], [4.051, 9.683, 4.762], [5.7, 7.261, 2.804], [2.438, 8.736, 10.361], [1.235, 8.935, 6.465], [3.15, 6.077, 10.233], [0.474, 0.207, 0.362], [4.619, 9.485, 2.252], [1.047, 3.765, 4.518], [10.094, 8.242, 4.735], [5.946, 1.833, 4.022], [7.866, 6.511, 7.818], [0.409, 0.302, 8.365], [4.838, 1.413, 1.46], [9.008, 1.314, 6.762], [5.945, 5.322, 10.005], [8.358, 2.742, 4.027], [3.805, 2.883, 7.741], [7.84, 0.141, 1.916], [9.099, 9.072, 6.94], [7.792, 7.121, 10.379], [3.934, 7.169, 5.628], [0.966, 4.13, 10.475], [7.318, 2.953, 1.066], [9.408, 5.943, 3.625], [2.366, 1.97, 9.828], [9.52, 4.671, 1.058], [6.839, 4.982, 4.507], [4.311, 3.552, 10.431], [4.978, 7.727, 0.071], [3.357, 2.051, 4.316], [7.697, 10.07, 4.97], [3.459, 6.136, 2.725], [2.664, 3.104, 1.787], [7.074, 5.302, 1.969], [0.059, 6.616, 10.269], [0.892, 3.224, 7.847], [9.339, 4.276, 6.433], [10.223, 0.266, 4.418], [10.658, 2.249, 2.457], [6.379, 1.744, 9.245], [2.285, 0.459, 2.543], [10.463, 8.804, 2.094], [2.077, 8.32, 3.139], [10.588, 6.747, 7.238], [2.654, 5.448, 7.344], [7.987, 8.298, 2.578], [1.443, 1.017, 6.119], [6.514, 10.077, 10.25], [6.697, 3.293, 6.635]], "Si": [[0.262, 5.379, 0.557], [7.644, 8.864, 6.169], [3.983, 5.711, 6.411], [10.188, 0.035, 9.74], [4.164, 2.848, 1.197], [3.499, 7.65, 9.92], [0.357, 7.637, 5.963]], "Sn": [[9.084, 9.837, 3.181], [7.523, 5.166, 6.414], [3.983, 7.937, 3.61], [7.83, 5.09, 0.091], [0.387, 7.194, 3.208], [7.468, 1.504, 5.477], [7.48, 6.638, 3.518], [4.22, 0.513, 3.241], [6.763, 3.433, 2.965], [10.447, 10.526, 6.426], [7.385, 1.151, 0.217], [2.202, 1.466, 7.958]]}}, "run_times": ["r²SCAN response to a field in our DFT code, 4 runs (97 to 100 atoms): 25 to 31 s each on one H100."]}